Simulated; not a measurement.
{"material": "NbPt₂ on H-terminated diamond(001)", "family": "contacts to diamond", "design": {"semiconductor": "diamond", "face": "(001)", "contact": "NbPt2", "termination": "H"}, "name": "NbPt₂ on H-terminated diamond(001)", "semiconductor": "diamond", "semiconductor_face": "(001)", "contact": "NbPt2", "contact_structure": "relaxed from COD 1523673", "contact_space_group": "Immm", "spin": "none, so any magnetic order is left out", "terminating_element": "H", "segregated_element": null, "method": "Periodic cells of alternating semiconductor and contact, each with two interfaces and its own orientation of the contact, which takes the strain. The learned potential PET-MAD chose each cell's endings and arrangement. Our DFT code then relaxed all but the semiconductor's middle in r²SCAN (PAW, 480 eV). The shape in which the cell was searched couldn't hold the diamond's dimers in straight rows, so after its relaxation it was doubled, its dimers were aligned, and the potential and then r²SCAN relaxed it again, on the same k-points. A barrier joins r²SCAN's Fermi level to the bulk's HSE06 band edges through the electrostatic potential in that middle, with spin–orbit coupling in the valence edge. It and the interface energy are means of the cell's two interfaces. The interface energy is against the bulk semiconductor and the strained contact, whose strain energy is the learned potential's, at the chemical potentials given, which are in the middle of any range that is left free, and against the pure element for any added atoms. That with no reservoir has each cell at the potentials that favour it least, of those that the two crystals allow. A relaxation has settled once its forces are under 0.12 eV/Å and the next step promises under 0.03 eV, or once they are under 0.35 eV/Å and two steps have gained under 0.03 eV.", "check_against_measurements": {"summary": "This method failed its comparison with measurements on such contacts. Against published hole barriers of 38 contacts on bare or terminated diamond, it was 0.62 eV off (root mean square), and 0.31 eV too high on average. The difference between two contacts or terminations was 0.66 eV off, which ties with the 0.67 eV of predicting none. Compounds and interface energies are unchecked. That comparison came before terminated faces were made to keep their order, and a rerun of most of those cases was no better. The calculated gap is 5.30 eV, against a measured 5.47 (as quoted by Baumann and Nemanich, Journal of Applied Physics 83, 2072, 1998). So these values are this method's, and aren't known to be a real contact's.", "properties": {}}, "notes": ["with one cell, the barrier is that of the arrangement found, and another search could give a different one", "every interface is clean and at 0 K; the search lets the outer 3 to 4 Å of each crystal mix, which for a reactive metal can take up most or all of the contact, as that may be only 11 Å thick", "the search is short and can miss the lowest arrangement, and the barriers have no image lowering or band bending", "the k-mesh is shifted to leave out the zone's centre, so states at a band's very edge aren't sampled; a negative barrier means that the Fermi level lies in the band, and its size is rough", "VASP supplied the band edges' small steps from the k-mesh to the true extrema, and the spin–orbit shift", "each face has one terminating atom for each of its outer atoms, and the search favoured arrangements that keep that layer on it under the contact"], "caution": "Some of these results are doubtful; see the notes after them.", "electron_barrier_eV": 4.96, "hole_barrier_eV": 0.34, "hse06_band_gap_eV": 5.3, "interface_energy_J_per_m2": 2.34, "interface_energy_with_no_reservoir_J_per_m2": 3.08, "values_are": "means over the cells", "cells_without_a_result": 0, "barrier_standard_error_eV": 0.14, "barrier_standard_error_is": "from the 0.14 eV by which such a contact's cells usually scatter", "chemical_potentials_against_the_elements_eV": {"C": 0.0, "Nb": -1.16, "Pt": -0.58}, "cells": [{"contact_face": "(011)", "contact_strains_percent": [2.7, -6.4], "area_angstrom2": 76.1, "formula": "C240H24Nb18Pt48", "electron_barrier_eV": 4.96, "hole_barrier_eV": 0.34, "interface_energy_J_per_m2": 2.34, "rough_electron_barriers_at_the_semiconductors_upper_and_lower_faces_from_the_field_in_its_middle_eV": [4.9, 5.01], "k_mesh": [6, 2, 1], "largest_force_eV_per_angstrom": 0.116, "relaxation_settled": true, "thickest_mixed_layer_angstrom": 0.0, "contact_atoms": 66, "contact_atoms_over_3.6_angstrom_from_the_semiconductors": 56, "structure_from_the_learned_potential": {"lattice_angstrom": [[-5.035, 0.0, 0.0], [-5.035, -15.106, 0.0], [0.605, 1.759, 35.544]], "species": ["Nb", "Nb", "Nb", "Pt", "Pt", "Pt", "Pt", "Pt", "Pt", "H", "H", "H", "H", "H", "H", "C", "C", "C", "C", "C", "C", "C", "C", "C", "C", "C", "C", "C", "C", "C", "C", "C", "C", "C", "C", "C", "C", "C", "C", "C", "C", "C", "C", "C", "C", "C", "C", "C", "C", "C", "C", "C", "C", "C", "C", "C", "C", "C", "C", "C", "C", "C", "C", "C", "C", "C", "C", "C", "C", "C", "C", "C", "C", "C", "C", "C", "C", "C", "C", "C", "C", "C", "C", "C", "C", "C", "C", "C", "C", "C", "C", "C", "C", "C", "C", "C", "C", "C", "C", "C", "C", "C", "C", "C", "C", "C", "C", "C", "C", "C", "C", "C", "C", "C", "C", "C", "C", "C", "C", "C", "C", "C", "C", "C", "C", "C", "C", "C", "C", "C", "C", "C", "C", "C", "C", "H", "H", "H", "H", "H", "H", "Pt", "Pt", "Pt", "Pt", "Pt", "Pt", "Nb", "Nb", "Nb", "Pt", "Pt", "Pt", "Pt", "Pt", "Pt", "Nb", "Nb", "Nb", "Pt", "Pt", "Pt", "Pt", "Pt", "Pt", "Nb", "Nb", "Nb", "Pt", "Pt", "Pt", "Pt", "Pt", "Pt", "H", "H", "H", "H", "H", "H", "C", "C", "C", "C", "C", "C", "C", "C", "C", "C", "C", "C", "C", "C", "C", "C", "C", "C", "C", "C", "C", "C", "C", "C", "C", "C", "C", "C", "C", "C", "C", "C", "C", "C", "C", "C", "C", "C", "C", "C", "C", "C", "C", "C", "C", "C", "C", "C", "C", "C", "C", "C", "C", "C", "C", "C", "C", "C", "C", "C", "C", "C", "C", "C", "C", "C", "C", "C", "C", "C", "C", "C", "C", "C", "C", "C", "C", "C", "C", "C", "C", "C", "C", "C", "C", "C", "C", "C", "C", "C", "C", "C", "C", "C", "C", "C", "C", "C", "C", "C", "C", "C", "C", "C", "C", "C", "C", "C", "C", "C", "C", "C", "C", "C", "C", "C", "C", "C", "C", "C", "H", "H", "H", "H", "H", "H", "Pt", "Pt", "Pt", "Pt", "Pt", "Pt", "Nb", "Nb", "Nb", "Pt", "Pt", "Pt", "Pt", "Pt", "Pt", "Nb", "Nb", "Nb", "Pt", "Pt", "Pt", "Pt", "Pt", "Pt"], "cartesian_positions_angstrom": [[-3.012, -3.911, -12.789], [-2.169, -6.427, -12.783], [-3.853, -1.394, -12.789], [-4.641, -5.725, -11.544], [-5.488, -3.21, -11.546], [-1.283, -0.69, -11.532], [-2.973, -2.571, -10.512], [-2.125, -5.086, -10.504], [-3.804, -0.05, -10.515], [-5.009, -7.549, -8.061], [-4.992, -5.031, -8.066], [-2.536, -2.52, -8.047], [-5.023, 0.006, -8.047], [-2.553, -5.045, -8.064], [-5.009, -2.516, -8.068], [-4.584, 0.002, -7.044], [-2.967, 0.003, -7.046], [-4.581, -5.035, -7.052], [-2.963, -5.039, -7.044], [-2.971, -2.519, -7.038], [-4.586, -2.516, -7.06], [-4.945, -6.292, -6.241], [-2.617, -1.26, -6.232], [-2.606, -3.78, -6.239], [-2.608, -6.293, -6.238], [-4.942, -3.773, -6.247], [-4.932, -1.262, -6.238], [-3.777, -3.775, -5.268], [-3.778, -6.29, -5.265], [-1.254, -1.262, -5.418], [-3.777, -1.248, -5.248], [-6.291, -3.771, -5.425], [-6.295, -6.295, -5.422], [-3.777, -5.031, -4.419], [-3.778, -2.516, -4.405], [-3.777, -7.553, -4.406], [-1.258, -2.515, -4.496], [-3.778, 0.001, -4.4], [-6.294, -5.032, -4.5], [-5.036, -5.036, -3.561], [-5.036, -2.518, -3.561], [-2.518, -5.036, -3.561], [-2.518, -2.518, -3.561], [-2.518, 0.0, -3.561], [0.0, 0.0, -3.561], [-5.036, -3.777, -2.67], [-5.036, -1.259, -2.67], [-2.518, -3.777, -2.67], [-2.518, -1.259, -2.67], [-5.036, -6.294, -2.67], [-2.518, -6.294, -2.67], [-3.777, -6.294, -1.78], [-3.777, -3.777, -1.78], [-6.294, -6.294, -1.78], [-6.294, -3.777, -1.78], [-1.259, -1.259, -1.78], [-3.777, -1.259, -1.78], [-3.777, -5.036, -0.89], [-3.777, -2.518, -0.89], [-6.294, -5.036, -0.89], [-1.259, -2.518, -0.89], [-1.259, 0.0, -0.89], [-3.777, 0.0, -0.89], [-2.518, -7.553, 0.0], [-2.518, -5.036, 0.0], [-5.036, -7.553, 0.0], [-5.036, -5.036, 0.0], [-5.036, -2.518, 0.0], [-2.518, -2.518, 0.0], [-2.518, -6.294, 0.89], [-2.518, -3.777, 0.89], [-5.036, -6.294, 0.89], [-5.036, -3.777, 0.89], [-5.036, -1.259, 0.89], [-2.518, -1.259, 0.89], [-3.777, -1.259, 1.78], [-6.294, -6.294, 1.78], [-1.259, -1.259, 1.78], [-3.777, -6.294, 1.78], [-3.777, -3.777, 1.78], [-1.259, -3.777, 1.78], [-6.294, -7.553, 2.67], [-6.294, -5.036, 2.67], [-3.777, -7.553, 2.67], [-3.777, -5.036, 2.67], [-3.777, -2.518, 2.67], [-1.259, -2.518, 2.67], [-2.518, -2.518, 3.561], [-5.036, -7.553, 3.561], [-5.036, -2.518, 3.561], [-2.518, -7.553, 3.561], [-2.518, -5.036, 3.561], [-5.036, -5.036, 3.561], [-2.518, -6.297, 4.445], [-5.034, -1.255, 4.451], [-5.037, -3.775, 4.455], [-5.036, -6.295, 4.459], [-2.519, -1.261, 4.442], [-2.519, -3.776, 4.441], [-1.278, -3.779, 5.338], [-3.758, -6.294, 5.337], [-1.274, -1.256, 5.335], [-3.762, -1.261, 5.337], [-6.313, -6.298, 5.336], [-3.76, -3.781, 5.337], [-6.309, -5.041, 6.223], [-1.272, -2.519, 6.227], [-3.761, -7.551, 6.223], [-3.764, -5.039, 6.227], [-3.763, -2.522, 6.23], [-3.765, -0.002, 6.232], [-0.002, -0.0, 7.069], [-2.518, -5.037, 7.176], [-5.037, -2.523, 7.07], [-5.038, -5.031, 7.063], [-2.517, -2.518, 7.181], [-5.037, -7.552, 7.06], [-2.516, -6.298, 8.101], [-5.036, -1.261, 7.917], [-5.039, -3.778, 7.922], [-2.517, -3.778, 8.104], [-5.035, -6.298, 7.917], [-2.52, -1.259, 8.105], [-3.871, -6.294, 8.912], [-1.164, -1.266, 8.911], [-3.877, -3.78, 8.914], [-6.198, -6.294, 8.916], [-3.875, -1.264, 8.914], [-6.196, -3.782, 8.92], [-4.229, -5.038, 9.723], [-0.812, -0.003, 9.717], [-5.844, -7.552, 9.727], [-4.233, -2.52, 9.724], [-0.804, -5.039, 9.73], [-5.85, -2.52, 9.735], [-3.797, -5.037, 10.734], [-1.246, -0.003, 10.721], [-6.253, -7.546, 10.743], [-3.787, -2.514, 10.729], [-6.27, -5.032, 10.734], [-1.243, -2.518, 10.742], [-4.149, -2.474, 13.183], [-3.31, -4.992, 13.174], [-2.476, -7.51, 13.172], [-1.638, -1.832, 14.206], [-4.997, -6.869, 14.197], [-5.833, -4.35, 14.206], [-4.094, -1.13, 15.455], [-3.258, -3.651, 15.451], [-2.422, -6.169, 15.447], [-5.746, -3.005, 16.683], [-1.548, -0.486, 16.684], [-4.908, -5.524, 16.681], [-3.278, -2.305, 17.876], [-6.635, -7.339, 17.876], [-2.439, -4.823, 17.875], [-4.931, -4.161, 19.101], [-0.734, -1.642, 19.102], [-4.091, -6.677, 19.103], [-2.393, -3.496, 20.331], [-3.232, -0.977, 20.331], [-6.589, -6.012, 20.334], [-4.96, -2.794, 21.519], [-3.28, -7.828, 21.526], [-4.12, -5.311, 21.522], [-5.528, -11.462, -12.784], [-4.691, -13.982, -12.786], [-6.364, -8.943, -12.78], [-7.155, -13.278, -11.541], [-7.995, -10.76, -11.542], [-3.795, -8.241, -11.533], [-5.479, -10.118, -10.503], [-4.64, -12.636, -10.51], [-6.313, -7.601, -10.502], [-7.561, -15.096, -8.049], [-7.575, -12.587, -8.057], [-5.015, -10.081, -8.049], [-7.582, -7.555, -8.058], [-5.037, -12.593, -8.052], [-7.568, -10.071, -8.049], [-8.008, -7.549, -7.049], [-4.589, -7.55, -7.049], [-8.001, -12.588, -7.049], [-4.591, -12.59, -7.048], [-4.577, -10.073, -7.04], [-7.996, -10.07, -7.043], [-7.642, -13.849, -6.231], [-4.932, -8.81, -6.237], [-4.947, -11.329, -6.234], [-4.944, -13.849, -6.231], [-7.643, -11.328, -6.23], [-7.651, -8.803, -6.233], [-6.293, -11.325, -5.413], [-6.292, -13.85, -5.414], [-3.775, -8.819, -5.25], [-6.29, -8.807, -5.417], [-8.813, -11.332, -5.247], [-8.812, -13.841, -5.245], [-6.293, -12.588, -4.485], [-6.294, -10.066, -4.489], [-6.293, -15.109, -4.49], [-3.777, -10.069, -4.4], [-6.294, -7.552, -4.496], [-8.812, -12.586, -4.394], [-7.553, -12.589, -3.561], [-7.553, -10.071, -3.561], [-5.035, -12.589, -3.561], [-5.035, -10.071, -3.561], [-5.035, -7.553, -3.561], [-2.518, -7.553, -3.561], [-7.553, -11.33, -2.67], [-7.553, -8.812, -2.67], [-5.035, -11.33, -2.67], [-5.035, -8.812, -2.67], [-7.553, -13.848, -2.67], [-5.035, -13.848, -2.67], [-6.294, -13.848, -1.78], [-6.294, -11.33, -1.78], [-8.812, -13.848, -1.78], [-8.812, -11.33, -1.78], [-3.777, -8.812, -1.78], [-6.294, -8.812, -1.78], [-6.294, -12.589, -0.89], [-6.294, -10.071, -0.89], [-8.812, -12.589, -0.89], [-3.777, -10.071, -0.89], [-3.777, -7.553, -0.89], [-6.294, -7.553, -0.89], [-5.035, -15.106, 0.0], [-5.035, -12.589, 0.0], [-7.553, -15.106, 0.0], [-7.553, -12.589, 0.0], [-7.553, -10.071, 0.0], [-5.035, -10.071, 0.0], [-5.035, -13.848, 0.89], [-5.035, -11.33, 0.89], [-7.553, -13.848, 0.89], [-7.553, -11.33, 0.89], [-7.553, -8.812, 0.89], [-5.035, -8.812, 0.89], [-6.294, -8.812, 1.78], [-8.812, -13.848, 1.78], [-3.777, -8.812, 1.78], [-6.294, -13.848, 1.78], [-6.294, -11.33, 1.78], [-3.777, -11.33, 1.78], [-8.812, -15.106, 2.67], [-8.812, -12.589, 2.67], [-6.294, -15.106, 2.67], [-6.294, -12.589, 2.67], [-6.294, -10.071, 2.67], [-3.777, -10.071, 2.67], [-5.035, -10.071, 3.561], [-7.553, -15.106, 3.561], [-7.553, -10.071, 3.561], [-5.035, -15.106, 3.561], [-5.035, -12.589, 3.561], [-7.553, -12.589, 3.561], [-5.038, -13.851, 4.451], [-7.554, -8.81, 4.445], [-7.552, -11.331, 4.441], [-7.553, -13.845, 4.443], [-5.033, -8.812, 4.459], [-5.034, -11.331, 4.455], [-3.757, -11.323, 5.337], [-6.31, -13.848, 5.338], [-3.758, -8.809, 5.338], [-6.312, -8.813, 5.334], [-8.798, -13.849, 5.335], [-6.311, -11.325, 5.338], [-8.803, -12.585, 6.225], [-3.764, -10.065, 6.226], [-6.311, -15.106, 6.234], [-6.311, -12.586, 6.228], [-6.31, -10.066, 6.225], [-6.31, -7.556, 6.22], [-2.517, -7.553, 7.17], [-5.038, -12.583, 7.07], [-7.555, -10.069, 7.176], [-7.558, -12.59, 7.178], [-5.037, -10.074, 7.063], [-7.557, -15.105, 7.18], [-5.035, -13.846, 7.917], [-7.556, -8.808, 8.102], [-7.558, -11.329, 8.102], [-5.035, -11.328, 7.922], [-7.556, -13.845, 8.106], [-5.038, -8.807, 7.919], [-6.2, -13.843, 8.911], [-3.875, -8.81, 8.915], [-6.199, -11.326, 8.912], [-8.911, -13.845, 8.914], [-6.203, -8.808, 8.914], [-8.914, -11.325, 8.918], [-5.845, -12.587, 9.723], [-4.228, -7.552, 9.726], [-9.266, -15.107, 9.722], [-5.844, -10.066, 9.717], [-4.228, -12.588, 9.732], [-9.271, -10.068, 9.727], [-6.29, -12.587, 10.728], [-3.824, -7.556, 10.744], [-8.829, -15.103, 10.725], [-6.272, -10.062, 10.729], [-8.837, -12.585, 10.739], [-3.813, -10.073, 10.735], [-6.663, -10.025, 13.176], [-5.816, -12.541, 13.185], [-4.986, -15.061, 13.189], [-4.151, -9.385, 14.208], [-7.51, -14.419, 14.197], [-8.341, -11.899, 14.21], [-6.616, -8.686, 15.449], [-5.772, -11.201, 15.457], [-4.932, -13.718, 15.457], [-8.262, -10.557, 16.688], [-4.068, -8.04, 16.685], [-7.422, -13.076, 16.684], [-5.795, -9.856, 17.88], [-9.151, -14.892, 17.879], [-4.956, -12.374, 17.88], [-7.447, -11.712, 19.105], [-3.251, -9.193, 19.105], [-6.608, -14.23, 19.104], [-4.911, -11.046, 20.335], [-5.749, -8.529, 20.336], [-9.108, -13.565, 20.333], [-7.477, -10.347, 21.524], [-5.8, -15.382, 21.523], [-6.639, -12.865, 21.524]]}, "structure_relaxed_in_r2scan": {"lattice_angstrom": [[-5.035, 0.0, 0.0], [-5.035, -15.106, 0.0], [0.558, 1.724, 35.345]], "species": ["Nb", "Nb", "Nb", "Pt", "Pt", "Pt", "Pt", "Pt", "Pt", "H", "H", "H", "H", "H", "H", "C", "C", "C", "C", "C", "C", "C", "C", "C", "C", "C", "C", "C", "C", "C", "C", "C", "C", "C", "C", "C", "C", "C", "C", "C", "C", "C", "C", "C", "C", "C", "C", "C", "C", "C", "C", "C", "C", "C", "C", "C", "C", "C", "C", "C", "C", "C", "C", "C", "C", "C", "C", "C", "C", "C", "C", "C", "C", "C", "C", "C", "C", "C", "C", "C", "C", "C", "C", "C", "C", "C", "C", "C", "C", "C", "C", "C", "C", "C", "C", "C", "C", "C", "C", "C", "C", "C", "C", "C", "C", "C", "C", "C", "C", "C", "C", "C", "C", "C", "C", "C", "C", "C", "C", "C", "C", "C", "C", "C", "C", "C", "C", "C", "C", "C", "C", "C", "C", "C", "C", "H", "H", "H", "H", "H", "H", "Pt", "Pt", "Pt", "Pt", "Pt", "Pt", "Nb", "Nb", "Nb", "Pt", "Pt", "Pt", "Pt", "Pt", "Pt", "Nb", "Nb", "Nb", "Pt", "Pt", "Pt", "Pt", "Pt", "Pt", "Nb", "Nb", "Nb", "Pt", "Pt", "Pt", "Pt", "Pt", "Pt", "H", "H", "H", "H", "H", "H", "C", "C", "C", "C", "C", "C", "C", "C", "C", "C", "C", "C", "C", "C", "C", "C", "C", "C", "C", "C", "C", "C", "C", "C", "C", "C", "C", "C", "C", "C", "C", "C", "C", "C", "C", "C", "C", "C", "C", "C", "C", "C", "C", "C", "C", "C", "C", "C", "C", "C", "C", "C", "C", "C", "C", "C", "C", "C", "C", "C", "C", "C", "C", "C", "C", "C", "C", "C", "C", "C", "C", "C", "C", "C", "C", "C", "C", "C", "C", "C", "C", "C", "C", "C", "C", "C", "C", "C", "C", "C", "C", "C", "C", "C", "C", "C", "C", "C", "C", "C", "C", "C", "C", "C", "C", "C", "C", "C", "C", "C", "C", "C", "C", "C", "C", "C", "C", "C", "C", "C", "H", "H", "H", "H", "H", "H", "Pt", "Pt", "Pt", "Pt", "Pt", "Pt", "Nb", "Nb", "Nb", "Pt", "Pt", "Pt", "Pt", "Pt", "Pt", "Nb", "Nb", "Nb", "Pt", "Pt", "Pt", "Pt", "Pt", "Pt"], "cartesian_positions_angstrom": [[-3.017, -3.897, -12.645], [-2.175, -6.414, -12.64], [-3.857, -1.381, -12.646], [-4.664, -5.695, -11.458], [-5.505, -3.178, -11.459], [-1.309, -0.66, -11.461], [-2.945, -2.565, -10.379], [-2.104, -5.082, -10.374], [-3.783, -0.046, -10.384], [-5.005, -7.557, -8.068], [-5.002, -5.037, -8.066], [-2.527, -2.521, -8.06], [-5.019, 0.002, -8.058], [-2.543, -5.038, -8.064], [-5.008, -2.518, -8.065], [-4.588, 0.001, -7.048], [-2.964, -0.0, -7.055], [-4.588, -5.037, -7.053], [-2.969, -5.037, -7.045], [-2.967, -2.52, -7.046], [-4.589, -2.518, -7.055], [-4.948, -6.297, -6.245], [-2.608, -1.258, -6.245], [-2.605, -3.779, -6.242], [-2.607, -6.298, -6.245], [-4.946, -3.776, -6.244], [-4.946, -1.26, -6.243], [-3.778, -3.778, -5.254], [-3.778, -6.296, -5.255], [-1.26, -1.26, -5.434], [-3.777, -1.259, -5.254], [-6.293, -3.776, -5.429], [-6.295, -6.296, -5.432], [-3.777, -5.038, -4.405], [-3.777, -2.519, -4.406], [-3.777, -7.555, -4.406], [-1.259, -2.516, -4.502], [-3.776, 0.0, -4.405], [-6.294, -5.037, -4.502], [-5.036, -5.036, -3.561], [-5.036, -2.518, -3.561], [-2.518, -5.036, -3.561], [-2.518, -2.518, -3.561], [-2.518, 0.0, -3.561], [0.0, 0.0, -3.561], [-5.036, -3.777, -2.67], [-5.036, -1.259, -2.67], [-2.518, -3.777, -2.67], [-2.518, -1.259, -2.67], [-5.036, -6.294, -2.67], [-2.518, -6.294, -2.67], [-3.777, -6.294, -1.78], [-3.777, -3.777, -1.78], [-6.294, -6.294, -1.78], [-6.294, -3.777, -1.78], [-1.259, -1.259, -1.78], [-3.777, -1.259, -1.78], [-3.777, -5.036, -0.89], [-3.777, -2.518, -0.89], [-6.294, -5.036, -0.89], [-1.259, -2.518, -0.89], [-1.259, 0.0, -0.89], [-3.777, 0.0, -0.89], [-2.518, -7.553, 0.0], [-2.518, -5.036, 0.0], [-5.036, -7.553, 0.0], [-5.036, -5.036, 0.0], [-5.036, -2.518, 0.0], [-2.518, -2.518, 0.0], [-2.518, -6.294, 0.89], [-2.518, -3.777, 0.89], [-5.036, -6.294, 0.89], [-5.036, -3.777, 0.89], [-5.036, -1.259, 0.89], [-2.518, -1.259, 0.89], [-3.777, -1.259, 1.78], [-6.294, -6.294, 1.78], [-1.259, -1.259, 1.78], [-3.777, -6.294, 1.78], [-3.777, -3.777, 1.78], [-1.259, -3.777, 1.78], [-6.294, -7.553, 2.67], [-6.294, -5.036, 2.67], [-3.777, -7.553, 2.67], [-3.777, -5.036, 2.67], [-3.777, -2.518, 2.67], [-1.259, -2.518, 2.67], [-2.518, -2.518, 3.561], [-5.036, -7.553, 3.561], [-5.036, -2.518, 3.561], [-2.518, -7.553, 3.561], [-2.518, -5.036, 3.561], [-5.036, -5.036, 3.561], [-2.517, -6.294, 4.446], [-5.035, -1.259, 4.456], [-5.036, -3.777, 4.456], [-5.035, -6.294, 4.456], [-2.518, -1.259, 4.446], [-2.517, -3.777, 4.446], [-1.273, -3.776, 5.343], [-3.761, -6.294, 5.341], [-1.274, -1.258, 5.34], [-3.762, -1.259, 5.342], [-6.308, -6.295, 5.342], [-3.762, -3.776, 5.341], [-6.308, -5.036, 6.231], [-1.273, -2.516, 6.232], [-3.762, -7.552, 6.231], [-3.762, -5.035, 6.231], [-3.76, -2.518, 6.232], [-3.762, -0.0, 6.232], [-0.0, 0.0, 7.07], [-2.517, -5.035, 7.178], [-5.035, -2.518, 7.068], [-5.035, -5.034, 7.069], [-2.516, -2.518, 7.18], [-5.035, -7.553, 7.07], [-2.517, -6.295, 8.104], [-5.036, -1.259, 7.92], [-5.035, -3.776, 7.922], [-2.516, -3.777, 8.105], [-5.034, -6.293, 7.92], [-2.517, -1.258, 8.105], [-3.864, -6.294, 8.914], [-1.169, -1.259, 8.913], [-3.864, -3.776, 8.914], [-6.203, -6.295, 8.912], [-3.866, -1.258, 8.912], [-6.203, -3.776, 8.914], [-4.228, -5.034, 9.716], [-0.81, -0.0, 9.72], [-5.845, -7.554, 9.72], [-4.228, -2.517, 9.717], [-0.812, -5.036, 9.723], [-5.848, -2.517, 9.724], [-3.797, -5.034, 10.733], [-1.243, 0.0, 10.729], [-6.264, -7.555, 10.736], [-3.786, -2.517, 10.73], [-6.265, -5.036, 10.735], [-1.235, -2.517, 10.733], [-4.145, -2.461, 13.07], [-3.316, -4.982, 13.064], [-2.477, -7.499, 13.064], [-1.586, -1.846, 14.153], [-4.949, -6.882, 14.152], [-5.787, -4.364, 14.151], [-4.072, -1.127, 15.337], [-3.235, -3.645, 15.334], [-2.399, -6.162, 15.332], [-5.741, -3.002, 16.602], [-1.544, -0.484, 16.603], [-4.903, -5.52, 16.602], [-3.266, -2.324, 17.792], [-6.623, -7.359, 17.793], [-2.427, -4.842, 17.792], [-4.945, -4.168, 19.019], [-0.748, -1.651, 19.019], [-4.105, -6.685, 19.02], [-2.427, -3.495, 20.245], [-3.266, -0.977, 20.244], [-6.623, -6.012, 20.247], [-4.988, -2.816, 21.435], [-3.308, -7.851, 21.438], [-4.148, -5.333, 21.436], [-5.534, -11.45, -12.641], [-4.697, -13.968, -12.643], [-6.371, -8.933, -12.638], [-7.184, -13.248, -11.459], [-8.019, -10.731, -11.457], [-3.821, -8.212, -11.458], [-5.455, -10.112, -10.371], [-4.626, -12.634, -10.377], [-6.292, -7.596, -10.37], [-7.565, -15.106, -8.064], [-7.575, -12.589, -8.065], [-5.016, -10.075, -8.066], [-7.584, -7.554, -8.07], [-5.026, -12.587, -8.059], [-7.583, -10.071, -8.07], [-8.002, -7.555, -7.054], [-4.587, -7.557, -7.051], [-7.997, -12.589, -7.056], [-4.584, -12.588, -7.046], [-4.584, -10.074, -7.049], [-7.999, -10.072, -7.058], [-7.642, -13.848, -6.245], [-4.947, -8.816, -6.244], [-4.949, -11.33, -6.243], [-4.947, -13.846, -6.242], [-7.643, -11.33, -6.245], [-7.644, -8.813, -6.246], [-6.296, -11.329, -5.43], [-6.296, -13.85, -5.431], [-3.776, -8.815, -5.254], [-6.296, -8.811, -5.433], [-8.812, -11.332, -5.255], [-8.81, -13.848, -5.255], [-6.294, -12.59, -4.503], [-6.294, -10.068, -4.503], [-6.294, -15.109, -4.502], [-3.777, -10.074, -4.405], [-6.294, -7.554, -4.502], [-8.812, -12.59, -4.404], [-7.553, -12.589, -3.561], [-7.553, -10.071, -3.561], [-5.035, -12.589, -3.561], [-5.035, -10.071, -3.561], [-5.035, -7.553, -3.561], [-2.518, -7.553, -3.561], [-7.553, -11.33, -2.67], [-7.553, -8.812, -2.67], [-5.035, -11.33, -2.67], [-5.035, -8.812, -2.67], [-7.553, -13.848, -2.67], [-5.035, -13.848, -2.67], [-6.294, -13.848, -1.78], [-6.294, -11.33, -1.78], [-8.812, -13.848, -1.78], [-8.812, -11.33, -1.78], [-3.777, -8.812, -1.78], [-6.294, -8.812, -1.78], [-6.294, -12.589, -0.89], [-6.294, -10.071, -0.89], [-8.812, -12.589, -0.89], [-3.777, -10.071, -0.89], [-3.777, -7.553, -0.89], [-6.294, -7.553, -0.89], [-5.035, -15.106, 0.0], [-5.035, -12.589, 0.0], [-7.553, -15.106, 0.0], [-7.553, -12.589, 0.0], [-7.553, -10.071, 0.0], [-5.035, -10.071, 0.0], [-5.035, -13.848, 0.89], [-5.035, -11.33, 0.89], [-7.553, -13.848, 0.89], [-7.553, -11.33, 0.89], [-7.553, -8.812, 0.89], [-5.035, -8.812, 0.89], [-6.294, -8.812, 1.78], [-8.812, -13.848, 1.78], [-3.777, -8.812, 1.78], [-6.294, -13.848, 1.78], [-6.294, -11.33, 1.78], [-3.777, -11.33, 1.78], [-8.812, -15.106, 2.67], [-8.812, -12.589, 2.67], [-6.294, -15.106, 2.67], [-6.294, -12.589, 2.67], [-6.294, -10.071, 2.67], [-3.777, -10.071, 2.67], [-5.035, -10.071, 3.561], [-7.553, -15.106, 3.561], [-7.553, -10.071, 3.561], [-5.035, -15.106, 3.561], [-5.035, -12.589, 3.561], [-7.553, -12.589, 3.561], [-5.035, -13.848, 4.456], [-7.553, -8.812, 4.446], [-7.553, -11.33, 4.446], [-7.553, -13.847, 4.446], [-5.036, -8.812, 4.456], [-5.035, -11.33, 4.456], [-3.762, -11.331, 5.342], [-6.309, -13.848, 5.341], [-3.762, -8.812, 5.342], [-6.309, -8.812, 5.341], [-8.797, -13.848, 5.342], [-6.308, -11.33, 5.342], [-8.796, -12.59, 6.232], [-3.763, -10.071, 6.231], [-6.308, -15.106, 6.231], [-6.309, -12.589, 6.232], [-6.309, -10.071, 6.231], [-6.308, -7.553, 6.232], [-2.518, -7.554, 7.178], [-5.035, -12.589, 7.068], [-7.554, -10.07, 7.177], [-7.553, -12.589, 7.18], [-5.036, -10.072, 7.069], [-7.553, -15.107, 7.178], [-5.036, -13.847, 7.921], [-7.554, -8.812, 8.105], [-7.553, -11.328, 8.105], [-5.035, -11.331, 7.921], [-7.552, -13.849, 8.105], [-5.035, -8.813, 7.919], [-6.205, -13.847, 8.914], [-3.867, -8.813, 8.914], [-6.206, -11.329, 8.913], [-8.901, -13.847, 8.911], [-6.205, -8.812, 8.912], [-8.902, -11.332, 8.913], [-5.839, -12.588, 9.715], [-4.226, -7.553, 9.719], [-9.258, -15.106, 9.72], [-5.844, -10.07, 9.716], [-4.22, -12.59, 9.726], [-9.261, -10.073, 9.722], [-6.279, -12.588, 10.728], [-3.808, -7.552, 10.735], [-8.827, -15.106, 10.729], [-6.271, -10.07, 10.735], [-8.835, -12.591, 10.736], [-3.811, -10.073, 10.734], [-6.665, -10.012, 13.067], [-5.825, -12.53, 13.073], [-4.986, -15.049, 13.077], [-4.106, -9.4, 14.152], [-7.461, -14.434, 14.155], [-8.3, -11.916, 14.153], [-6.594, -8.68, 15.334], [-5.752, -11.198, 15.339], [-4.912, -13.714, 15.34], [-8.258, -10.554, 16.604], [-4.063, -8.037, 16.603], [-7.419, -13.072, 16.604], [-5.784, -9.876, 17.794], [-9.14, -14.912, 17.794], [-4.945, -12.393, 17.795], [-7.462, -11.72, 19.021], [-3.266, -9.202, 19.02], [-6.623, -14.238, 19.02], [-4.945, -11.046, 20.247], [-5.784, -8.528, 20.248], [-9.142, -13.565, 20.245], [-7.506, -10.369, 21.437], [-5.828, -15.404, 21.435], [-6.667, -12.886, 21.436]]}}], "notes_on_the_results": {"notes": ["at hole barriers under 0.59 eV the Fermi level is inside r²SCAN's own valence band, whose holes may hold the barrier up", "the search could add or remove atoms at the chemical potentials given, as if from a reservoir, and the interface energy includes what that gained; had the two crystals been their only source, with pure elements left over, the same cells would give 3.08 J/m², or less if those elements reacted in turn"]}, "run_times": ["structure search with the learned potential PET-MAD (165 atoms): 1,297 s on 16 vCPUs (AMD EPYC).", "r²SCAN relaxation in our DFT code (165 atoms): 465 s on 16 vCPUs (Intel Xeon).", "relaxation with the learned potential PET-MAD (330 atoms): 257 s on 16 vCPUs (Intel Xeon).", "r²SCAN relaxation in our DFT code (330 atoms): 2,203 s on 16 vCPUs (Intel Xeon).", "r²SCAN single point in our DFT code (330 atoms): 730 s on 16 vCPUs (Intel Xeon)."]}